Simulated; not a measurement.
{"material": "amorphous Ge₅₀Se₃₁Te₁₉", "nominal_atomic_percent": {"Ge": 50.0, "Se": 31.0, "Te": 19.0}, "how_its_cells_were_made": "A learned potential (a NEP) cooled 6 melts of about 100 atoms (starting temperature 1200 K) at 0.7 K/ps, under 0.3 GPa, and another, PET-MAD, annealed them. VASP, in r²SCAN+rVV10 without spin, then relaxed each glass's atoms and volume at 0 K. The melts were cooled under a load, which was chosen to bring six trial glasses near their measured densities. So fast a quench leaves more disorder than a real glass has, and the composition may really crystallise or unmix.", "cell": "Number 5 of 6. One cell's values scatter about the glass's.", "atoms_in_the_cell": {"Ge": 50, "Se": 31, "Te": 19}, "structure": {"method": "A learned potential's quench, last relaxed in r²SCAN+rVV10 by our DFT code.", "cubic_cell_side_angstrom": 14.116, "positions_angstrom": {"Ge": [[2.92, 1.3, 4.72], [6.88, 4.13, 7.01], [13.99, 4.33, 11.72], [10.64, 9.03, 6.55], [7.68, 9.6, 3.91], [6.97, 3.33, 1.15], [1.03, 0.06, 9.05], [4.6, 0.3, 0.29], [13.29, 0.24, 3.07], [1.48, 3.32, 4.69], [7.54, 1.36, 10.27], [10.05, 6.37, 0.28], [0.78, 6.74, 5.86], [11.93, 11.86, 0.88], [12.99, 5.67, 3.04], [13.68, 2.93, 6.19], [6.44, 1.89, 6.11], [9.48, 8.04, 4.57], [0.23, 8.56, 7.73], [0.02, 1.04, 13.42], [10.53, 8.33, 8.92], [2.6, 8.16, 10.04], [6.25, 8.01, 2.69], [3.01, 2.45, 11.45], [12.28, 2.81, 0.77], [1.13, 10.84, 12.91], [1.43, 11.89, 6.0], [9.09, 4.65, 1.98], [6.84, 11.22, 12.37], [13.47, 8.09, 11.63], [8.41, 7.54, 10.11], [3.67, 11.31, 12.33], [8.43, 0.85, 12.52], [9.13, 4.63, 12.67], [9.23, 11.67, 8.63], [1.71, 11.92, 1.86], [7.27, 3.72, 9.4], [9.1, 0.05, 8.77], [2.6, 6.35, 2.49], [8.26, 9.49, 13.62], [4.99, 13.21, 7.8], [8.51, 5.76, 4.19], [4.48, 1.14, 2.75], [5.2, 6.08, 7.46], [11.51, 0.64, 8.3], [6.17, 9.44, 7.63], [0.35, 2.38, 8.47], [2.08, 7.37, 14.06], [9.88, 10.38, 1.19], [3.58, 9.53, 4.8]], "Se": [[1.39, 3.21, 13.34], [7.4, 7.44, 7.43], [3.17, 11.93, 4.12], [10.88, 3.24, 2.78], [0.7, 7.64, 3.55], [3.99, 8.71, 2.41], [12.89, 9.46, 5.99], [0.66, 3.95, 2.55], [0.98, 0.12, 5.46], [9.07, 4.52, 6.16], [3.9, 9.48, 8.11], [2.62, 5.13, 5.72], [12.71, 7.19, 9.15], [13.13, 12.1, 12.91], [7.03, 10.92, 9.27], [6.11, 6.13, 4.15], [10.89, 10.52, 9.87], [0.36, 9.05, 0.21], [1.34, 0.32, 1.42], [6.63, 1.2, 3.87], [4.15, 1.43, 6.87], [6.84, 3.9, 12.88], [1.35, 6.38, 11.86], [12.43, 2.36, 9.71], [0.79, 9.95, 10.58], [1.74, 0.21, 11.38], [8.03, 0.14, 6.6], [5.99, 10.49, 5.42], [1.86, 3.8, 9.55], [9.6, 11.19, 6.33], [2.62, 12.47, 8.32]], "Te": [[9.52, 5.03, 10.01], [10.99, 0.04, 1.49], [11.08, 8.46, 2.55], [11.59, 1.42, 5.78], [5.2, 0.26, 10.3], [12.61, 5.31, 5.9], [7.29, 0.65, 0.74], [7.05, 7.25, 0.37], [5.1, 11.71, 0.49], [3.98, 8.62, 12.45], [8.52, 11.81, 2.88], [12.62, 5.44, 14.06], [13.07, 12.69, 8.74], [13.37, 11.57, 3.1], [10.56, 2.36, 12.69], [10.23, 8.29, 12.36], [5.3, 5.25, 10.08], [9.27, 12.53, 12.31], [4.34, 3.53, 1.64]]}}, "density": {"method": "The volume that VASP's r²SCAN+rVV10 gave after the learned potential's quench.", "known_error": "It was about 4% under the measured density in 32 chalcogenide glasses and films.", "g_per_cm3": 5.02}, "thermal_conductivity": {"method": "Calculated by the harmonic theory of Allen and Feldman, in r²SCAN+rVV10 without spin, by our plane-wave PAW DFT code. That relaxed the cell's atoms again at its volume, to 0.003 eV/Å, and found its force constants by perturbation theory, at 300 eV and Γ. They were interpolated to 4×4×4 wavevectors, with the long-ranged forces of the Born charges. A mode's diffusivity sums its couplings to the others by the heat flux, and we gave that sum's delta function a Gaussian's standard deviation of 0.39 meV, which is four spacings of the lower half of the modes. The modes have Bose–Einstein statistics, and the structure is frozen at every temperature. Anharmonicity, the long free paths of sound waves, any electrons' heat and a film's interfaces are left out.", "known_error": "It usually reads low, and it failed its check on changes. For about 35 chalcogenide glasses and films at room temperature, it gave a median of about 0.75 of the measured value, and 0.6 to 1.15 for eight in ten. Most bulk selenides read about 0.7, as did Ge₂Sb₂Te₅, the best-measured film, while one laboratory's films and two Te-rich glasses mostly read high. It followed the changes among bulk Ge–Ga–Se glasses, but among like tellurides it did worse than assuming none. Other temperatures are unchecked, and many such glasses soften or crystallise below 600 K.", "at_300_k_w_per_m_k": 0.185, "along_x_y_and_z_at_300_k_w_per_m_k": [0.174, 0.183, 0.198], "by_temperature_w_per_m_k": {"100 K": 0.166, "150 K": 0.177, "200 K": 0.181, "250 K": 0.184, "300 K": 0.185, "400 K": 0.186, "500 K": 0.187, "600 K": 0.187}}, "dielectric_response": {"method": "Perturbation theory in r²SCAN+rVV10 by our DFT code, on one shifted k-point, with the ions' part from the harmonic modes at Γ. One soft mode can dominate that part in a cell.", "known_error": "These weren't checked against measurements, and defect levels in a quenched cell's gap can inflate them. In 99 chalcogenide cells the electronic constant was a median 6% above that of a method in VASP, and the static one 9%. In this cell, the program warned that the k-points may be too few for this response.", "electronic_dielectric_constant": 14.4, "static_dielectric_constant": 26.7, "mean_born_charges_e": {"Ge": 1.97, "Se": -2.16, "Te": -1.67}}, "run_times": ["r²SCAN+rVV10 relaxation, perturbation theory with a field and Allen–Feldman sums in our DFT code (100 atoms): 1,010 s on 16 vCPUs (AMD EPYC)."]}